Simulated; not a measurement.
{"formula": "LaIn3", "space_group": "Pm-3m", "property": "sound speeds, the Debye temperature, and rough estimates of the thermal conductivity", "method": {"name": "Christoffel's equation for sound, starting from the crystal as relaxed in optB88-vdW", "program": "VASP 6.6.1", "run_in": "optB88-vdW", "by_quantity": ["Debye temperature, longitudinal speed of sound, transverse speed of sound: optB88-vdW, from the elastic constants"], "in_general": "The elastic constants, from strained cells in the ground state's own method, give the speeds and the Debye temperature. Cahill's model gives the conductivity of a glass, and Slack's formula a rough one for the crystal, with no scattering calculated and the anharmonicity guessed from Poisson's ratio. In our test on 51 measured crystals, with r²SCAN's elastic constants, Slack's was typically off by a factor of 2.6, either way. The ground state's own program gives the stresses. Our own scripts fit the elastic constants to them, and apply the published formulas."}, "values": {"longitudinal_sound_speed_of_a_polycrystal_in_km/s": 3.43, "shear_sound_speed_of_a_polycrystal_in_km/s": 1.89, "Debye_mean_of_the_sound_speeds_in_km/s": 2.1, "highest_sound_speed_in_any_direction_in_km/s": 3.5, "lowest_sound_speed_in_any_direction_in_km/s": 1.77, "acoustic_impedance_of_a_polycrystal_in_MRayl": 25.1, "Debye_temperature_from_the_elastic_constants_in_K": 208, "least_lattice_thermal_conductivity_at_300_K_by_Cahill's_model_in_W/(m_K)": 0.43, "lattice_thermal_conductivity_at_300_K_by_Slack's_formula_in_W/(m_K)": null}, "structure": {"cell": {"a": 4.787}, "sites": [["La", "1a", 0, 0, 0], ["In", "3c", 0, 0.5, 0.5]], "relaxed_in": "optB88-vdW", "starting_structure": "a calculated one from the Materials Project"}, "notes_on_the_results": {"notes": ["Sound, from the elastic constants by VASP's optB88-vdW: in a polycrystal 3.43 km/s lengthwise and 1.89 in shear, from a bulk modulus of 51.5 GPa, a shear modulus of 26.1 GPa and a density of 7.32 g/cm³. Its acoustic impedance is 25.1 MRayl.", "The three waves' speeds in km/s are 3.35, 1.97 and 1.97 along a. Over all directions they range from 1.77 to 3.50.", "Debye temperature: 208 K, from a mean speed of 2.10 km/s, which is over the single crystal's directions and weights the slowest waves most.", "Cahill's model gives 0.43 W/(m K) at 300 K for the conductivity that its lattice would have as a glass, which is roughly the least that it could have.", "In optB88-vdW it is a metal, whose electrons carry and scatter heat, so Slack's estimate is left out."]}, "run_times": {"this_calculation": ["The learned potential PET-OMat, finite-difference Hessian to precondition DFT's relaxation, 2 runs (4 atoms): 1 s each on 4 vCPUs (Intel Xeon).", "VASP, optB88-vdW relaxation in a fixed cell for the elastic constants, 2 runs (4 atoms, 16×16×16 k-mesh, 1 step): 4.2 to 5.8 min each on 16 vCPUs (AMD EPYC).", "Together these used 2.7 vCPU-hours."]}}